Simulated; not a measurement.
{"property": "formation energy and charge levels of a defect in a 2D semiconductor or insulator", "host": "monolayer MoS₂ (2H) under 2% biaxial tension", "formula": "MoS2", "defect": "Si on a site of S", "symbol": "Si_S", "series": ["Atoms on a site of S, in monolayer MoS₂ under 2% biaxial tension, with what is put in changing", "Si_S in monolayer MoS₂, with the biaxial strain changing"], "method": "Plane-wave PAW DFT in our DFT code, on a free-standing monolayer that repeats only in its plane, with no symmetry and no vibrations. r²SCAN+rVV10 made 70 rough relaxations in a cell of 48 sites at one k-point, from different sites, remade bonds, random moves and net spins, and from the lowest neutral shapes among 120 relaxations in a learned potential. The search had no starts from the learned potential PET-MAD. In 3,051 other cases its starts gave a neutral form over 0.1 eV (4% of a typical gap) below the other first starts' in 1.0%, and such a form of another defect in 2.4%. That test covered only neutral states. r²SCAN+rVV10 relaxed the lowest few at each charge in the main cell of 108 sites at Γ, and HSE06, which has no dispersion here, relaxed the lowest few of those, and each charge's shape at the next. r²SCAN+rVV10 also tried HSE06's lowest. rev-vdW-DF2 relaxed only r²SCAN+rVV10's lowest, or failing that HSE06's. Each of these three functionals has its own lattice, which is strained and held. Forces were brought under 0.025 eV/Å. The charges from −2 to +2 were tried. The screened hybrid is a single point on HSE06's structure. It is r²SCAN with a share of exact exchange that follows the sheet's calculated screening, from 6% at short range to 100% at long range. Spin–orbit coupling is only in the values that name it, which are single points with any moment along the normal. Each listed charge's lowest state in the main cell was tested by our DFT code's search for lower electronic states. A charged cell is corrected to a lone defect by our own form of the dielectric-slab correction (after Komsa and others, Phys. Rev. X 4, 031044), with r²SCAN+rVV10's static polarisabilities and the far atoms' potentials.", "lab_check_and_known_error": "This kind missed its lab check for levels, sites and ionisation energies, and passed it for the type of doping. The levels were measured by tunnelling in Mo and W dichalcogenides on substrates, while these sheets are free, and are themselves uncertain by 0.1 to 0.35 eV. With spin–orbit shifts added, HSE06's one-electron levels missed 21 measured depths by 0.30 eV on average (14% of the gap, against a mark of 10%), mostly by being shallower, and ordered 87% of clearly different pairs rightly. Its charge transition levels missed 12 by 0.29 eV (15%), the screened hybrid's by 0.27 (14%), and both ordered only 55% rightly. HSE06 had the measured type of doping in 24 of 26 cases, and the site, shape or spin in 10 of 14, some of them measured on thicker crystals, and two hosts' ionisation energies missed by 3% on average. Before doubtful measurements were set aside those were 25 of 29, 10 of 15 and, for three hosts, 6%. No formation energy was checked against a measurement. In r²SCAN+rVV10, and mostly in Mo and W dichalcogenides, a cell about twice as large moved formation energies and levels by 0.02 eV on average (under 1% of the mean energy or gap), though a shallow carrier's can move by 0.2. In that functional VASP repeated 49 formation energies to 0.02 eV on average (0.7% of their mean size), and 99 levels to under 0.01 eV (0.3% of the gap). In 59 cases from across this kind, a search with three times the starts found an HSE06 state that was over 0.1 eV lower (4% of a typical gap) at 10 of 195 charges, by up to 0.85 eV, though at none in a Mo or W dichalcogenide.", "definitions": "A defect counts as named while its guests stay near their sites and no other atom leaves its own by most of a bond. Other defects of the same atoms, such as swaps, weren't searched in full. Charge transition levels are thermodynamic, between the lowest shapes and spins found at each charge, and include the weakly screened energy of charging a sheet in vacuum. Of the band gaps, only the screened hybrid's and G₀W₀'s have that energy too, so a level just beyond another method's edge (a negative depth) can be inside a free sheet's gap. The screened hybrid's depths can be a few tenths of an eV too large, as its gap is mostly wider than G₀W₀'s and lacks spin–orbit coupling. A substrate or a dielectric would narrow the gap, and make donors and acceptors shallower. A carrier spreads over the cell if its mean weight on the outer half of the atoms is over 60% of that on all. A charge that is only such a carrier isn't counted, and a method that doesn't hold a charge has no value for its levels. A defect that is positive at mid-gap acts as a donor, and one that is negative as an acceptor, while a neutral one may still be a deep trap. There two charges are given where a level lies within 0.1 eV, and a neutral defect's spread carrier counts as given up. The screening length is 2π times the in-plane polarisability. One-electron levels are Kohn–Sham eigenvalues above that method's valence band, aligned by the far atoms with no charge correction. They're among the ten bands on either side of the last filled one, less those that spread over the cell. Without spin or spin–orbit coupling each holds two electrons. HSE06's solid reservoirs have r²SCAN+rVV10's cells, which are scaled to its own minimum unless they hold layers, chains or molecules. In a limit that is rich in one of the host's elements, the monolayer sets the other's, and no further compound is considered. A method in which the monolayer is unstable against its elements has no such limits. Heights count from the bent sheet, and nearest atoms are in Å from the defect's middle, with z along the normal. Moments are Hirshfeld's. A small v is a vacancy.", "notes": ["At the charge +2, r²SCAN+rVV10 didn't hold a further hole at the defect.", "At the charge +1, HSE06 didn't hold a further hole at the defect.", "In HSE06 the level to the charge -2 lies well inside the conduction band, and isn't listed."], "host_values": {"lattice_constants_Å": {"HSE06": [3.213], "r²SCAN+rVV10": [3.236], "rev-vdW-DF2": [3.233]}, "bonds_in_HSE06_Å": {"Mo–S": [2.4]}, "band_gap_eV": {"HSE06": 1.75, "screened hybrid": 2.24, "r²SCAN+rVV10": 1.29, "rev-vdW-DF2": 1.31, "r²SCAN+rVV10 with spin–orbit coupling": 1.29}, "valence_band_from_the_vacuum_eV": {"HSE06": -6.28, "screened hybrid": -6.51, "r²SCAN+rVV10": -6.02, "rev-vdW-DF2": -6.06, "r²SCAN+rVV10 with spin–orbit coupling": -6.01}, "static_screening_length_in_r²SCAN+rVV10_Å": 43.9, "formation_energy_eV_per_formula_unit": {"HSE06": -2.88, "r²SCAN+rVV10": -2.74, "rev-vdW-DF2": -2.64}}, "formation_energy_when_neutral_eV": {"from diamond-structure Si and α-S": {"HSE06": 3.29, "r²SCAN+rVV10": 3.37, "rev-vdW-DF2": 3.21}, "on the two limits": "They are lower bounds, since a guest's own compounds with the host's elements may form first, which can raise them by several eV.", "Mo-rich, with Si from diamond-structure Si": {"HSE06": 1.85, "r²SCAN+rVV10": 2.0, "rev-vdW-DF2": 1.89}, "S-rich, with Si from diamond-structure Si": {"HSE06": 3.29, "r²SCAN+rVV10": 3.37, "rev-vdW-DF2": 3.21}}, "charge_with_the_Fermi_level_at_mid_gap": {"HSE06": "0", "screened hybrid": "0", "r²SCAN+rVV10": "0", "rev-vdW-DF2": "0"}, "charges_stable_within_the_gap": {"HSE06": [0, -1], "screened hybrid": [0, -1]}, "charge_transition_levels": [{"transition": "(0/-1)", "from_the_vacuum_eV": {"HSE06": -5.16, "screened hybrid": -5.24, "r²SCAN+rVV10": -5.18, "rev-vdW-DF2": -5.15, "r²SCAN+rVV10 with spin–orbit coupling": -5.18}, "above_the_valence_band_eV": {"HSE06": 1.12, "screened hybrid": 1.26, "r²SCAN+rVV10": 0.84, "rev-vdW-DF2": 0.9, "r²SCAN+rVV10 with spin–orbit coupling": 0.84}, "below_the_conduction_band_eV": {"HSE06": 0.63, "screened hybrid": 0.97, "r²SCAN+rVV10": 0.46, "rev-vdW-DF2": 0.41, "r²SCAN+rVV10 with spin–orbit coupling": 0.45}}], "agreement_of_the_methods": "HSE06, r²SCAN+rVV10 and rev-vdW-DF2 agree on the sign of the formation energy from the elements, and span 0.16 eV, or 5% of the largest. HSE06, screened hybrid, r²SCAN+rVV10 and rev-vdW-DF2 agree on its charge at mid-gap. From the vacuum, the 4 functionals' (0/-1) levels span 0.09 eV, or 5% of HSE06's gap.", "states": [{"charge": 0, "method": "HSE06", "net_spin_μB": 0, "structure": "One Si lies 0.37 Å inwards from a site of S, with 3 Mo at 2.37 Å and 1 S at 2.50 Å.", "Bader_charges_e": ["Si +0.48"], "one_electron_levels_in_the_gap_eV": {"HSE06": ["1.66: empty, 42% on Si, 33% on Mo, 24% on S"], "r²SCAN+rVV10 with spin–orbit coupling": ["1.16 (×2): empty"]}, "nearest_atoms": ["Si 0.00 0.00 1.17", "Mo 0.00 -2.05 -0.02", "Mo 1.78 1.03 -0.02", "Mo -1.78 1.03 -0.02", "S 0.00 0.00 -1.33", "S -3.27 0.01 1.54", "S -1.65 2.83 1.54", "S 1.62 -2.84 1.54", "S -1.63 -2.84 1.54", "S 3.27 0.01 1.54", "S 1.64 2.83 1.54"], "next_states_found": [{"higher_by_eV": {"HSE06": 0.46}, "net_spin_μB": 2, "structure": "One Si lies 0.07 Å outwards and 0.11 Å sideways from a site of S, with 3 Mo at 2.43 and 2.54 (×2) Å."}]}, {"charge": -1, "method": "HSE06", "net_spin_μB": 1, "structure": "One Si lies on a site of S, with 3 Mo at 2.47 Å.", "largest_moments_μB": ["Si 0.59", "Mo 0.08", "Mo 0.08", "Mo 0.08"], "Bader_charges_e": ["Si +0.23"], "one_electron_levels_in_the_gap_eV": {"HSE06": ["0.18: up, filled, 45% on Mo, 30% on Si, 25% on S", "0.05 (×2): down, filled, 64% on Mo, 26% on S, 10% on Si"], "r²SCAN+rVV10 with spin–orbit coupling": ["0.00: filled", "0.06: filled", "0.18: filled"]}, "charge_correction_eV": 0.72, "nearest_atoms": ["Si 0.00 0.00 1.51", "Mo 0.00 -1.92 -0.04", "Mo -1.66 0.96 -0.04", "Mo 1.66 0.96 -0.04", "S 0.00 0.00 -1.50", "S 1.61 -2.78 1.52", "S 3.21 0.00 1.52", "S -3.21 0.00 1.52", "S -1.61 -2.78 1.52", "S -1.61 2.78 1.52", "S 1.61 2.78 1.52"]}], "lowest_neutral_shapes_of_the_search": [{"method": "r²SCAN+rVV10, roughly, in the small cell", "above_the_lowest_eV": 0.0, "net_spin_μB": 0, "structure": "One Si lies 0.37 Å inwards from a site of S, with 3 Mo at 2.38 Å and 1 S at 2.52 Å."}, {"method": "r²SCAN+rVV10, roughly, in the small cell", "above_the_lowest_eV": 0.36, "net_spin_μB": 2, "structure": "One Si lies 0.05 Å outwards and 0.09 Å sideways from a site of S, with 3 Mo at 2.45, 2.51 and 2.56 Å."}, {"method": "r²SCAN+rVV10, roughly, in the small cell", "above_the_lowest_eV": 2.41, "net_spin_μB": 0, "structure": "One Si lies 1.46 Å from the sheet's middle plane, bridging two atoms, with 1 S at 2.11 Å and 3 Mo at 2.34, 2.54 and 2.82 Å. A site of S is empty, and around it Mo–Mo is 2.87, 3.28 and 3.42 Å, against 3.24 Å in the perfect sheet. Of the host's atoms, these have drawn together: Mo–Mo from 3.24 to 2.87 Å. Of the host's atoms, these have drawn apart: Mo–S from 2.42 to 3.62 Å."}], "run_times": ["r²SCAN+rVV10 single point in our DFT code (48 atoms): 21 s on 4 vCPUs (Intel Xeon).", "r²SCAN+rVV10 rough relaxations of the search, up to eight in turn, in our DFT code, 20 runs (48 atoms): 39 to 987 s each on 4 vCPUs (AMD EPYC 9755).", "relaxations with a learned potential, and not DFT (48 atoms): 3 s on one shared H100.", "r²SCAN+rVV10 single point in our DFT code, 5 runs (108 atoms): 36 to 196 s each on 16 vCPUs (AMD EPYC 9755, Intel Xeon, Intel Xeon Platinum 8488C).", "r²SCAN+rVV10 relaxation in our DFT code, 9 runs (108 atoms): 58 to 343 s each on 16 vCPUs (AMD EPYC 9755).", "HSE06 single point in our DFT code (108 atoms): 9 s on one H200.", "HSE06 relaxation in our DFT code, 9 runs (108 atoms): 12 to 27 s each on one H100.", "HSE06 search for a lower electronic state in our DFT code, 3 runs (108 atoms): 28 to 60 s each on one H100.", "r²SCAN+rVV10 search for a lower electronic state in our DFT code, 3 runs (108 atoms): 261 to 504 s each on 16 vCPUs (AMD EPYC 9755, Intel Xeon Platinum 8488C).", "screened hybrid single point in our DFT code (108 atoms): 485 s on 16 vCPUs (AMD EPYC).", "screened hybrid single point with a search for a lower electronic state in our DFT code, 3 runs (108 atoms): 29 to 66 s each on one H100.", "rev-vdW-DF2 single point in our DFT code (108 atoms): 69 s on 16 vCPUs (Intel Xeon).", "rev-vdW-DF2 relaxation with a search for a lower electronic state in our DFT code, 3 runs (108 atoms): 83 to 209 s each on 16 vCPUs (AMD EPYC 9755).", "r²SCAN+rVV10 spin–orbit single point in our DFT code (108 atoms): 188 s on 32 vCPUs (Intel Xeon).", "r²SCAN+rVV10 spin–orbit single point with a search for a lower electronic state in our DFT code, 3 runs (108 atoms): 18 to 31 s each on one H100."]}